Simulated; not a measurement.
{"formula": "Rb2PuO4", "space_group": "I4/mmm", "property": "Bader charges", "method": {"name": "r²SCAN+U (U = 1 eV on Pu), with Bader's analysis of the density", "program": "our DFT code", "known_error": "In our tests on over 100 crystals, our DFT code's and VASP's mean charges of an element differed by 0.01 e in the median, and by about 0.3 e at most, in perchlorates, where our DFT code's match a calculation with all the electrons."}, "notes": ["Sites are numbered by element in the order of the structure's list, and are given only where an element's atoms differ by 0.05 e or more.", "A Bader charge is not an oxidation state: in a salt it's usually smaller, and in an alloy it also counts how the atoms share the space.", "Our own script averages the atoms' charges, and gives any maximum of the density on a bond between two like atoms of a non-metal or metalloid to those atoms.", "The values leave out spin–orbit coupling.", "The remaining notes are on the crystal's structure and ground state.", "r²SCAN+U can choose the wrong magnetic order, or give one to a crystal that really has none."], "caution": "The crystal's structure or ground state is in some doubt; see the notes after the results.", "structure": {"cell": {"a": 4.361, "c": 13.718}, "sites": [["Rb", "4e", 0, 0, 0.3509], ["Pu", "2a", 0, 0, 0], ["O", "4c", 0, 0.5, 0], ["O", "4e", 0, 0, 0.137]], "relaxed_in": "r²SCAN+U (U = 1 eV on Pu)", "starting_structure": "a calculated one from the Materials Project"}, "values": {"mean_charges_e": {"Rb": 0.86, "Pu": 2.67, "O": -1.1}, "charges_of_unlike_sites_e": {"O1": -1.18, "O2": -1.02}, "mean_basin_volumes_Å3": {"Rb": 25.8, "Pu": 13.8, "O": 15.8}}, "ground_state": {"method": "r²SCAN+U", "program": "our DFT code", "energy_above_hull_meV_per_atom": 0, "magnetic_order": "antiferromagnetic"}, "notes_on_the_results": {"notes": ["The remaining notes are on the crystal's structure and ground state.", "The ground state's moments on plutonium are the spins alone, without the orbital moments that spin–orbit coupling brings. The real moments on plutonium, and their order, may be quite different, or they may vanish.", "An order of the f orbitals strains the crystal by up to 0.3% and shifts atoms by up to 0.03 Å, which is averaged out in the structure that is given."]}, "run_times": {"this_property": ["Our DFT code, r²SCAN+U single point with Bader charges (14 atoms, 144 k-points, spin-polarised): 36 s on 16 vCPUs (Intel Xeon)."]}}